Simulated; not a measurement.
{"formula": "Tl2OsBr4F2", "space_group": "C2/m", "property": "magnetic ground state among collinear orders", "method": {"name": "r²SCAN+rVV10", "program": "dft", "known_error": "On insulators without a U in our tests, it told rightly whether a magnet has a net moment or is an antiferromagnet in 124 of 135, missed measured ordered moments by 0.4 μB on average, and gave an order to 9 of 22 that really have none. Its competing phases and elements may have used any of our builds. Put on one zero, their energies agreed within 0.13 meV per atom in nine of ten, but about one magnetic run in fifty ended in another state."}, "notes": ["The moments are spins alone, and a site's is that within a sphere whose radius is about 0.4 of its atom's shortest bond. That holds only a third to three quarters of a 4d or 5d ion's spin.", "The values with spin–orbit coupling rest on a further run, with no atom moved and the spins started along c. All the others leave it out.", "Without a U, the gap in r²SCAN+rVV10 of a compound with moments on an open d shell can be several times too narrow.", "With spin–orbit coupling a gap in r²SCAN+rVV10 is usually too narrow, so it needn't be nearer the real one than the gap without.", "The magnetic orders were compared without spin–orbit coupling, which is strong on Os, and can change which is lowest."], "caution": "Some of these results are doubtful; see the notes after them.", "structure": {"cell": {"a": 11.273, "b": 7.244, "c": 5.671, "beta": 100.48}, "sites": [["Tl", "4i", 0.3341, 0, 0.6957], ["Os", "2a", 0, 0, 0], ["Br", "8j", 0.1004, 0.2465, 0.7997], ["F", "4i", 0.1347, 0, 0.2592]], "relaxed_in": "r²SCAN+rVV10", "starting_structure": "a calculated one from the Alexandria database"}, "values": {"magnetic_order": "antiferromagnetic", "kind_of_order_is_decided_in_this_method": true, "net_moment_μB_per_formula_unit": 0.0, "site_moments_μB": {"Os": [0.94, -0.94], "F": [0.13, -0.13]}, "with_spin_orbit": {"sizes_of_spin_moments_μB": {"Os": 0.89}}, "without_it_on_the_same_k_points": {"sizes_of_spin_moments_μB": {"Os": 0.93}}, "list_of_orders": [{"order": "the ground state's order (spins opposed in all of the Os–Os pairs at 5.67 Å and all at 6.70 Å)", "energy_meV_per_magnetic_atom": -8.0}, {"order": "spins opposed in all of the Os–Os pairs at 5.67 Å and half at 6.70 Å", "energy_meV_per_magnetic_atom": -6.0}, {"order": "spins opposed in none of the Os–Os pairs at 5.67 Å and all at 6.70 Å", "energy_meV_per_magnetic_atom": -5.1}, {"order": "spins opposed in all of the Os–Os pairs at 5.67 Å and none at 6.70 Å", "energy_meV_per_magnetic_atom": -3.5}, {"order": "parallel spins", "energy_meV_per_magnetic_atom": 0}]}, "ground_state": {"method": "r²SCAN+rVV10", "program": "dft", "energy_above_hull_meV_per_atom": 23}, "notes_on_the_results": {"notes": ["By their coarse meshes of k-points, the list's energies can be several meV off.", "The crystal's relaxation moved far from the starting structure.", "Spins are opposed in all of the Os–Os pairs at 5.67 Å and in all at 6.70 Å.", "This is the lowest state found from 11 collinear starts. The list's distances and energies, per Os, are from rougher runs with fewer k-points, on the structure relaxed from parallel spins. With the two compared states relaxed and with the full k-points, this state lies 8.1 meV per Os below parallel spins. The list leaves out further states, from −2.8 up."]}}